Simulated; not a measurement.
{"formula": "Ta3B2", "space_group": "P4/mbm", "property": "surface energy and work function", "of": {"face": "(0 0 1)", "terminations": ["TaB2, with 2 Ta at 1.64 Å beneath it as cut", "2 Ta, with TaB2 at 1.64 Å beneath it as cut"]}, "method": {"name": "r²SCAN on a slab", "program": "dft", "known_error": "In our r²SCAN tests, work functions were 0.2 eV too low on average and up to 0.7 (37 faces of 16 crystals), and five elements' mean surface energies within 21% of measurement; compounds' are untested."}, "notes": ["The surface stress is rough: in our test on one face of a metal, it went from 0.8 to 1.9 N/m with the mesh and the thickness.", "The cut breaks 36.6 Ta–Ta (2.81 to 3.29 Å) and 31.4 Ta–B (2.45 to 2.49 Å) bonds per nm², for the two new faces together.", "The slab's two sides differ, so its energy and stress are their means, and any pair of numbers is in the order of the terminations.", "The slab is bare and stoichiometric. A learned potential (PET-OMat) chose its cut and starting positions, from which r²SCAN relaxed it, with its middle held. A reconstruction may have been missed, and no other thickness was tried.", "The values leave out spin–orbit coupling."], "structure": {"cell": {"a": 6.183, "c": 3.289}, "sites": [["Ta", "2a", 0, 0, 0], ["Ta", "4h", 0.177, 0.677, 0.5], ["B", "4g", 0.3915, 0.8915, 0]], "relaxed_in": "r²SCAN", "starting_structure": "a calculated one from the Materials Project", "slab": {"atoms": 40, "thickness_A": 13.2, "surface_cell": {"a": 6.18, "b": 6.18, "gamma": 90.0}}}, "values": {"mean_surface_energy_J_per_m2": 3.84, "work_function_eV": [3.75, 4.51], "mean_tensile_surface_stress_averaged_over_directions_N_per_m": 5.0, "outer_atoms_move_out_from_slab_middle_A": [{"Ta": 0.04, "B": -0.14}, {"Ta": -0.08}]}, "ground_state": {"method": "r²SCAN", "program": "dft", "energy_above_hull_meV_per_atom": 0, "magnetic_order": "none"}, "run_times": {"this_property": ["The learned potential PET-OMat, first guess at the structure, which DFT may not use (10 atoms): 9 s on 4 vCPUs (AMD EPYC).", "The learned potential PET-OMat, screening and relaxations of candidate slabs, 4 runs (at most 112 atoms): from 30 s (1 face) to 3.0 min (11 faces) on 16 vCPUs, summing to 4.9 min.", "r²SCAN relaxation in a fixed cell, 4 runs (cell with vacuum): from 3.0 min (30 atoms, 66 k-points, 5 steps) to 18 min (60 atoms, 33 k-points, 7 steps) on 16 vCPUs, summing to 29 min.", "r²SCAN single point, 8 runs: from 10 s (10 atoms, 1,683 k-points) to 6.0 min (60 atoms, 68 k-points, cell with vacuum) on 16 vCPUs, summing to 11 min.", "Together these used 12 vCPU-hours.", "These runs were for 4 cuts of its faces together."]}}